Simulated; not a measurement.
{"material": "amorphous SiO₂/largely crystalline HfO₂ with an oxide layer of 75% Gd and 25% Dy", "family": "dipole layers between amorphous silica and largely crystalline hafnia", "design": {"dopant": "Dy", "codopant": "Gd", "share": 75}, "added_cations_1e14_per_cm2": {"Dy": 1.81, "Gd": 5.44}, "method": "Learned potentials made this structure. NEP89 quenched the two films, and PET-MAD relaxed them, and then, with every mass set to 25 u, melted the middle of the stack at 5000 K, held it at 3200 K for 4.5 ps, cooled it to 1400 K in 9 ps and then to 100 K, and relaxed it. r²SCAN in VASP at 420 eV (PAW, Γ point, dipole correction) then relaxed it for up to 12 steps, towards 0.12 eV/Å. Atoms tagged 0 stayed where the potentials put them, and those tagged 2 moved as one body. A threshold shift is the vacuum step of a blank, which is the same stack with a layer of HfO₂, less this stack's. The learned potential is poor for open 4f shells, so it melted Y in place of Dy, and only the DFT relaxation tells the two apart. There Dy is trivalent, with its 4f electrons held in the core, so their levels are left out of the gap. The learned potential is poor for open 4f shells, so it melted Y in place of Gd, and only the DFT relaxation tells the two apart. There Gd is trivalent, with its 4f electrons held in the core, so their levels are left out of the gap. Our DFT code has no PAW file of Eu, Gd or Yb with 4f in the core, so VASP calculated these cells. The undoped ones are our DFT code's.", "check_against_measurements": "This method missed its check: for six elements, differences between mean shifts were 0.32 V off, where 0.25 was allowed and predicting no change gives 0.44. That supports a large change's direction, and not its size. The other quantities are unchecked. Measured with Dy alone, in other stacks: about −0.25 V from a 1 nm cap, of which an unknown share reached the interface (Van Elshocht et al., Journal of Vacuum Science and Technology B 27, 209, 2009). Measured with Gd alone, in other stacks: about −0.35 V from a cap of unknown dose, though +0.11 V without the gate's silicon overlayer (Caraveo-Frescas et al., Applied Physics Letters, 2012).", "limits": "There is no silicon channel, gate metal or fixed charge, and the layer was put at the interface by hand. The potentials have no explicit long-range electrostatics. PET-MAD's energies favour large dipoles more than r²SCAN's do, so it probably exaggerates differences between layers. The slab's free faces can set its gap. The melt's height is fixed by an assumed volume for each oxide, which the added thickness mostly repeats.", "note": "This is one small glass. Its step scatters from glass to glass by 0.6 to 1.2 V, depending on the layer, so only the mean of many is a prediction. A state's shares are of its weight inside VASP's PAW spheres, and another division would give other shares.", "caution": "Some of these results are doubtful; see the notes after them.", "zero_of_the_shifts": "The blank only adds HfO₂ to HfO₂, which should shift nothing, yet its vacuum step lies 0.26 ± 0.05 V from that of the stack with no layer, for an unknown cause. So the zero of these shifts is unsure by about that much, and those from the blank were mostly more negative than the measured ones.", "threshold_shift_of_all_cells_V": {"mean": -0.475, "standard_error": 0.069, "cells": 128, "mean_from_the_stack_with_no_layer": -0.21}, "r2SCAN": {"vacuum_step_hafnia_less_silica_eV": 0.083, "slab_gap_eV": 3.991, "highest_filled_state_shares": {"O": 0.93, "Si": 0.0, "Hf": 0.07, "Gd": 0.0, "Dy": 0.0}, "lowest_empty_state_shares": {"O": 0.39, "Si": 0.15, "Hf": 0.15, "Gd": 0.28, "Dy": 0.04}, "threshold_shift_V": -1.671, "largest_force_left_eV_per_angstrom": 0.136, "dopants": {"Dy": {"effective_coordination_number": 5.71, "oxygen_bond_angstrom": 2.245, "share_of_its_oxygens_on_Si": 0.08, "share_of_its_oxygens_on_Hf": 0.83}, "Gd": {"effective_coordination_number": 4.46, "oxygen_bond_angstrom": 2.24, "share_of_its_oxygens_on_Si": 0.43, "share_of_its_oxygens_on_Hf": 0.52}}, "Si_O_Si_bridges": 44, "oxygens_on_one_Si": 8, "O_O_bonds": 0}, "structure_from_the_learned_potentials": {"cell_angstrom": [10.5, 10.5, 29.0], "elements": "O Si O O Si O O O O O O O Si Si O O Si Si O O Si O O O O O O Si Si O Si Si O Si Si Si O Si O O O Si Si O O O O O Si Si O O Si Si O O O O O O Si O O O O Si O O O O Si O O O O Hf O O Hf O O O O O O O Hf O O O O O O Hf O O O O Hf O O O Hf Hf O O Hf Hf O O O O O O O O Hf O Hf O Hf Hf O Hf O Hf O Hf O Hf Hf O Hf O O Hf O Hf Hf O O Hf O Hf O O Gd O O O Dy Dy O Gd O O O Gd O Gd O Gd Gd O", "tags": "11101010001001110000010010011111101100010101111100010010000101001011001012222211221111222121212211221211112221111112122212222121211121212221121111111111111111111111", "positions_angstrom": [[2.109, 5.194, 9.85], [1.552, 7.729, 11.545], [9.707, 1.887, 11.43], [10.174, 3.996, 5.16], [5.235, 2.911, 11.005], [6.128, 1.006, 5.638], [5.618, 1.637, 10.094], [4.032, 7.667, 8.262], [0.287, 7.834, 7.476], [8.171, 8.088, 7.826], [0.16, 2.182, 13.822], [9.475, 1.37, 5.552], [5.433, 10.312, 6.533], [3.56, 4.678, 9.449], [9.608, 8.478, 9.856], [8.552, 10.039, 11.727], [9.619, 8.668, 8.226], [2.504, 10.096, 6.794], [2.319, 4.42, 5.539], [2.261, 8.677, 5.992], [0.765, 8.012, 5.932], [6.972, 6.771, 9.952], [1.303, 0.606, 6.421], [10.314, 9.224, 5.321], [8.546, 7.509, 12.306], [5.412, 8.695, 6.215], [7.575, 3.194, 5.462], [0.868, 4.911, 10.794], [3.757, 9.47, 11.984], [4.601, 5.788, 10.084], [7.374, 7.071, 13.397], [8.28, 1.096, 11.27], [10.181, 4.394, 9.824], [4.936, 7.294, 6.958], [6.048, 5.783, 10.849], [10.161, 2.996, 12.534], [6.409, 2.52, 7.765], [6.594, 1.3, 8.826], [6.242, 6.45, 7.405], [3.837, 3.356, 10.306], [8.523, 5.543, 8.384], [9.313, 8.657, 11.448], [10.264, 0.127, 6.205], [7.985, 1.098, 9.648], [1.012, 3.736, 11.911], [1.937, 7.926, 9.989], [4.211, 9.147, 10.426], [7.849, 5.94, 14.508], [9.132, 2.937, 5.869], [0.816, 5.0, 5.793], [6.099, 10.469, 8.015], [5.029, 9.709, 12.897], [6.217, 2.586, 6.139], [9.75, 4.507, 8.258], [0.738, 6.301, 11.674], [9.269, 3.171, 7.473], [0.504, 5.069, 7.391], [4.152, 6.164, 6.081], [0.719, 6.55, 5.228], [2.86, 8.068, 12.422], [3.755, 4.588, 6.312], [6.382, 4.162, 10.906], [2.544, 9.824, 8.386], [3.454, 4.271, 7.875], [0.35, 8.774, 12.076], [7.463, 6.754, 8.397], [4.932, 2.912, 12.586], [7.245, 1.638, 12.361], [3.888, 0.28, 6.392], [4.923, 3.544, 5.813], [3.214, 8.642, 9.271], [9.679, 10.195, 7.668], [7.073, 8.277, 14.455], [2.758, 2.337, 21.82], [0.033, 2.328, 22.014], [4.162, 7.578, 22.31], [2.791, 0.58, 23.771], [8.042, 0.58, 23.771], [7.784, 2.264, 19.695], [6.56, 7.81, 19.918], [0.026, 5.825, 22.019], [8.036, 4.079, 23.785], [0.919, 2.779, 18.923], [6.34, 6.096, 17.141], [4.206, 9.206, 18.166], [3.566, 4.02, 20.067], [9.409, 4.075, 22.31], [2.786, 4.077, 23.78], [0.352, 0.574, 23.829], [9.554, 9.44, 18.064], [2.75, 5.823, 21.822], [0.803, 0.806, 16.803], [8.0, 5.823, 21.824], [2.734, 5.892, 19.725], [8.009, 2.339, 21.824], [0.033, 9.323, 22.011], [9.218, 0.64, 20.208], [9.358, 7.805, 20.184], [1.5, 2.328, 23.402], [8.039, 7.576, 23.775], [3.98, 5.945, 18.155], [5.598, 7.583, 23.84], [0.252, 9.292, 16.17], [2.729, 9.207, 19.623], [6.88, 0.393, 19.529], [9.911, 4.043, 16.247], [4.162, 4.079, 22.309], [6.751, 2.331, 23.407], [5.279, 9.328, 22.018], [3.475, 1.913, 17.72], [1.94, 9.61, 15.114], [2.631, 1.71, 14.576], [7.383, 1.969, 15.04], [6.235, 2.818, 18.532], [1.826, 5.092, 14.452], [0.348, 7.576, 23.834], [2.739, 2.192, 19.664], [5.602, 0.579, 23.832], [9.414, 7.574, 22.307], [5.595, 4.079, 23.838], [5.363, 7.532, 18.436], [4.168, 0.581, 22.306], [2.787, 7.576, 23.777], [6.746, 5.828, 23.41], [5.284, 2.332, 22.017], [2.962, 0.62, 16.071], [5.276, 5.831, 22.023], [7.931, 9.165, 19.624], [2.757, 9.326, 21.821], [0.072, 7.463, 18.695], [7.875, 7.138, 16.431], [9.001, 3.914, 20.001], [1.499, 9.324, 23.402], [2.661, 0.14, 11.994], [8.009, 9.326, 21.822], [9.99, 4.25, 18.268], [0.345, 4.075, 23.836], [9.419, 0.575, 22.304], [6.749, 9.328, 23.404], [9.06, 6.18, 17.873], [7.024, 8.618, 17.519], [1.495, 5.823, 23.406], [3.989, 7.538, 20.15], [0.008, 0.853, 18.676], [1.563, 0.399, 19.79], [4.027, 0.609, 20.103], [1.097, 0.236, 13.38], [4.93, 0.308, 15.887], [9.008, 2.17, 17.997], [1.01, 5.554, 18.647], [5.338, 0.657, 18.119], [9.422, 1.92, 15.682], [6.234, 6.308, 12.415], [5.119, 4.262, 17.269], [1.518, 7.58, 20.093], [9.104, 4.081, 13.074], [9.941, 7.475, 15.808], [6.831, 3.565, 13.715], [5.034, 3.99, 15.15], [3.244, 3.667, 13.931], [9.68, 10.314, 14.868], [6.444, 0.009, 14.219], [10.33, 5.462, 14.643], [1.497, 8.756, 17.877]]}, "structure_after_r2SCAN": {"cell_angstrom": [10.5, 10.5, 29.0], "elements": "O Si O O Si O O O O O O O Si Si O O Si Si O O Si O O O O O O Si Si O Si Si O Si Si Si O Si O O O Si Si O O O O O Si Si O O Si Si O O O O O O Si O O O O Si O O O O Si O O O O Hf O O Hf O O O O O O O Hf O O O O O O Hf O O O O Hf O O O Hf Hf O O Hf Hf O O O O O O O O Hf O Hf O Hf Hf O Hf O Hf O Hf O Hf Hf O Hf O O Hf O Hf Hf O O Hf O Hf O O Gd O O O Dy Dy O Gd O O O Gd O Gd O Gd Gd O", "tags": "11101010001001110000010010011111101100010101111100010010000101001011001012222211221111222121212211221211112221111112122212222121211121212221121111111111111111111111", "positions_angstrom": [[2.086, 5.156, 9.814], [1.574, 7.654, 11.514], [9.826, 1.644, 11.402], [10.174, 3.996, 5.16], [5.244, 2.885, 10.938], [6.128, 1.006, 5.638], [5.6, 1.586, 10.068], [4.032, 7.667, 8.262], [0.287, 7.834, 7.476], [8.171, 8.088, 7.826], [0.243, 2.122, 13.77], [9.475, 1.37, 5.552], [5.433, 10.312, 6.533], [3.544, 4.656, 9.446], [9.628, 8.396, 9.834], [8.498, 9.893, 11.66], [9.619, 8.668, 8.226], [2.504, 10.096, 6.794], [2.319, 4.42, 5.539], [2.261, 8.677, 5.992], [0.765, 8.012, 5.932], [6.951, 6.764, 9.935], [1.303, 0.606, 6.421], [10.314, 9.224, 5.321], [8.578, 7.344, 12.249], [5.412, 8.695, 6.215], [7.575, 3.194, 5.462], [0.876, 4.838, 10.779], [3.815, 9.403, 11.925], [4.563, 5.777, 10.082], [7.406, 6.868, 13.324], [8.33, 0.973, 11.223], [10.168, 4.35, 9.818], [4.936, 7.294, 6.958], [6.036, 5.731, 10.786], [10.22, 2.85, 12.438], [6.409, 2.52, 7.765], [6.594, 1.3, 8.826], [6.242, 6.45, 7.405], [3.823, 3.328, 10.286], [8.523, 5.543, 8.384], [9.311, 8.531, 11.423], [10.264, 0.127, 6.205], [7.999, 1.079, 9.614], [1.064, 3.608, 11.823], [1.937, 7.888, 9.958], [4.259, 9.085, 10.374], [7.845, 5.681, 14.387], [9.132, 2.937, 5.869], [0.816, 5.0, 5.793], [6.099, 10.469, 8.015], [5.1, 9.594, 12.819], [6.217, 2.586, 6.139], [9.75, 4.507, 8.258], [0.785, 6.213, 11.679], [9.269, 3.171, 7.473], [0.504, 5.069, 7.391], [4.152, 6.164, 6.081], [0.719, 6.55, 5.228], [2.89, 8.021, 12.362], [3.755, 4.588, 6.312], [6.376, 4.118, 10.73], [2.544, 9.824, 8.386], [3.454, 4.271, 7.875], [0.35, 8.674, 12.03], [7.463, 6.754, 8.397], [5.006, 2.856, 12.515], [7.321, 1.567, 12.293], [3.888, 0.28, 6.392], [4.923, 3.544, 5.813], [3.208, 8.629, 9.257], [9.679, 10.195, 7.668], [7.119, 8.03, 14.412], [2.8, 1.939, 21.576], [0.074, 1.931, 21.77], [4.204, 7.18, 22.066], [2.832, 0.182, 23.527], [8.083, 0.182, 23.527], [7.848, 1.863, 19.503], [6.584, 7.441, 19.71], [0.068, 5.427, 21.775], [8.078, 3.681, 23.541], [0.968, 2.413, 18.723], [6.381, 5.74, 17.024], [4.214, 8.85, 17.946], [3.627, 3.648, 19.776], [9.45, 3.678, 22.066], [2.828, 3.679, 23.536], [0.393, 0.176, 23.585], [9.58, 9.112, 17.833], [2.791, 5.425, 21.579], [0.838, 0.48, 16.611], [8.041, 5.425, 21.58], [2.758, 5.534, 19.507], [8.05, 1.941, 21.58], [0.074, 8.925, 21.767], [9.272, 0.255, 19.989], [9.412, 7.441, 19.934], [1.541, 1.93, 23.158], [8.08, 7.178, 23.531], [3.959, 5.658, 17.928], [5.639, 7.185, 23.596], [0.264, 9.008, 15.958], [2.76, 8.844, 19.406], [6.941, 0.01, 19.353], [9.952, 3.74, 16.108], [4.204, 3.682, 22.065], [6.792, 1.933, 23.163], [5.32, 8.93, 21.774], [3.512, 1.544, 17.545], [1.949, 9.327, 14.913], [2.674, 1.431, 14.516], [7.438, 1.76, 14.988], [6.29, 2.409, 18.397], [1.94, 4.969, 14.39], [0.389, 7.179, 23.591], [2.763, 1.819, 19.463], [5.644, 0.182, 23.588], [9.456, 7.176, 22.063], [5.636, 3.681, 23.594], [5.373, 7.187, 18.24], [4.209, 0.183, 22.062], [2.828, 7.178, 23.533], [6.788, 5.43, 23.166], [5.325, 1.934, 21.773], [3.024, 0.251, 15.935], [5.317, 5.433, 21.78], [7.964, 8.772, 19.414], [2.798, 8.929, 21.578], [0.121, 7.115, 18.451], [7.885, 6.797, 16.315], [9.05, 3.53, 19.812], [1.54, 8.926, 23.158], [2.742, 0.092, 11.883], [8.05, 8.929, 21.578], [10.048, 3.888, 18.12], [0.386, 3.677, 23.592], [9.46, 0.178, 22.06], [6.79, 8.93, 23.16], [9.107, 5.829, 17.684], [7.039, 8.288, 17.351], [1.536, 5.425, 23.162], [4.018, 7.17, 19.93], [0.054, 0.471, 18.483], [1.61, 0.034, 19.576], [4.06, 0.225, 19.884], [1.133, 0.129, 13.262], [4.99, -0.003, 15.743], [9.072, 1.808, 17.82], [1.044, 5.193, 18.442], [5.382, 0.287, 17.976], [9.475, 1.65, 15.582], [6.229, 6.192, 12.355], [5.094, 3.886, 17.237], [1.562, 7.217, 19.828], [9.141, 3.943, 12.882], [9.95, 7.195, 15.677], [6.883, 3.408, 13.709], [5.063, 3.72, 15.094], [3.274, 3.433, 13.876], [9.682, 10.073, 14.68], [6.581, -0.228, 14.166], [10.414, 5.215, 14.551], [1.512, 8.465, 17.654]]}, "notes_on_the_results": {"known_limit": "Where our DFT code holds a lanthanide's 4f shell in the core, it uses pslibrary's PAW files with an added f projector. That projector was set by agreement with VASP, so a repeat in VASP isn't wholly independent. "}, "run_times": ["melt and quench of 2 cells with the learned potential PET-MAD, 64 runs (164 atoms): 1,963 to 4,196 s each on 4 vCPUs (AMD EPYC, Intel Xeon).", "r²SCAN relaxation in VASP, 128 runs (164 atoms): 984 to 3,728 s each on 16 vCPUs (AMD EPYC, Intel Xeon).", "HSE06 single point in VASP, 4 runs (164 atoms): 1,331 to 1,927 s each on 16 vCPUs (AMD EPYC, Intel Xeon)."]}